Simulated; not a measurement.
{"formula": "KV5S8", "space_group": "Cm", "property": "refractive index and optical absorption", "method": {"name": "r²SCAN by independent particles, moved to HSE06's gap, without excitons, local fields, phonons or spin–orbit coupling", "program": "dft", "known_error": "We have no test on magnets, and in our tests on 54 other crystals with direct gaps over 1.2 eV, it missed the refractive index measured below the gap by 3% on average."}, "notes": ["HSE06 can open a false gap in a magnetic chalcogenide, pnictide or intermetallic compound of V, Cr, Fe, Co or Ni that is really a metal, or make a real gap far too wide: in one of our tests three times the measured one.", "The onsets share the error of HSE06's gap. In our tests on 44 magnetic insulators of 3d metals, HSE06 missed the measured gap, mostly an edge of absorption, by 0.7 eV on average, and was usually too wide.", "Coordinates of k are in the reciprocal axes of the conventional cell.", "The remaining notes are on the crystal's structure and ground state.", "r²SCAN can choose the wrong magnetic order, or give one to a crystal that really has none."], "caution": "Some of these results are doubtful; see the notes after them.", "values": {"refractive_index_at_long_wavelengths": 3.27, "electronic_permittivity": 10.7, "refractive_index_at_589_nm": 3.28, "refractive_index_at_589_nm_by_polarisation": {"along b": 3.09, "at 37° from c": 3.08, "at 52° from a": 3.68}, "birefringence_at_long_wavelengths": 0.268, "birefringence_at_589_nm": 0.598, "abbe_number": null, "onset_of_direct_absorption_at_1_per_μm_eV": 1.43, "onset_above_band_gap_eV": 0.06, "onset_of_direct_absorption_at_10_per_μm_eV": 1.61, "direct_absorption_at_589_nm_per_μm": 32, "efficiency_of_an_ideal_solar_cell_0.5_μm_thick_by_direct_absorption_percent": 31.3}, "structure": {"cell": {"a": 17.658, "b": 3.504, "c": 8.584, "beta": 105.26}, "sites": [["K", "2a", 0, 0, 0], ["V", "2a", 0.1521, 0, 0.4851], ["V", "2a", 0.2143, 0, 0.8561], ["V", "2a", 0.5082, 0, 0.4981], ["V", "2a", 0.792, 0, 0.1544], ["V", "2a", 0.8456, 0, 0.5263], ["S", "2a", 0.0771, 0, 0.6681], ["S", "2a", 0.2616, 0, 0.3439], ["S", "2a", 0.3403, 0, 0.0163], ["S", "2a", 0.4187, 0, 0.6813], ["S", "2a", 0.5866, 0, 0.3161], ["S", "2a", 0.6655, 0, 0.993], ["S", "2a", 0.7388, 0, 0.6634], ["S", "2a", 0.9266, 0, 0.3447]], "relaxed_in": "r²SCAN", "starting_structure": "a calculated one from the Materials Project"}, "ground_state": {"method": "r²SCAN", "program": "dft", "energy_above_hull_meV_per_atom": 0, "magnetic_order": "ferrimagnetic"}, "notes_on_the_results": {"notes": ["Every transition is moved up by 1.03 eV, which makes the least direct gap 1.42 eV, as in HSE06. The band gap in HSE06 is 1.37 eV, and without a phonon or the flip of a spin nothing is absorbed between the two.", "The transition across r²SCAN's least direct gap, at the zone-boundary point k = (1, 0, 0), is weak: its Kane energy 2|p|²/m is 0.15 eV, as a mean over polarisations. The first transition at that point whose mean Kane energy is 1 eV or more lies 2.16 eV higher.", "Some polarisation reaches 1 per μm at 1.42 eV, and at 1.58 eV all of them do, a spread of 0.17 eV. The first polarisation lies at 8° from c and the last along a, 69° apart.", "Up to 8 eV, the mean ε₂, smoothed, has peaks of 11 at 2.4 eV and 9.3 at 5.0 eV.", "Light of 589 nm lies above the direct gap, so the index there is the real part of a complex one, which we haven't tested and which can change fast with the wavelength. The mean index doesn't rise from 656 nm to 486, where it is 3.76 and 2.97, so it has no Abbe number.", "Sunlight (AM1.5G) offers 34.0 mA/cm² above the band gap of 1.37 eV, of which a film 500 nm thick on a mirror, with no reflection at its front, absorbs 31.7. With only the radiative loss of a perfect absorber with that gap, a film's efficiency would be 31.3%. That is as uncertain as the absorption near the edge.", "The shift exceeds the gap that it corrects, so the strength of the absorption near the edge is uncertain. Where that absorption is strong, the index is uncertain too, even at long wavelengths. In a magnet one shift for all transitions is crude, and those within an ion's own shell, which colour many such crystals, are missing.", "The remaining notes are on the crystal's structure and ground state.", "The crystal's relaxation began in space group C2/m with 14 atoms in the primitive cell, and didn't keep that symmetry.", "Against the structure on which the magnetic orders were first compared, the lowest one's relaxation shifts atoms by up to 0.13 Å.", "Calculated moments can open a gap as narrow as this crystal's in one that is really a metal, as r²SCAN's do in TaSe₂, though a real gap may also be wider."]}, "run_times": {"this_property": ["HSE06 single point with band energies (14 atoms, 36 k-points, bands at 7 k-points, spin-polarised): 94 s on 16 vCPUs (AMD EPYC).", "PBEsol+U single point, 8 runs (14 atoms, 15 k-points, spin-polarised): 27 s to 1.9 min each on 4 vCPUs (AMD EPYC), summing to 10 min.", "PBEsol+U search for the lowest filling of the orbitals (14 atoms, 15 k-points, spin-polarised, light settings): 3.1 min on 4 vCPUs (AMD EPYC).", "PBEsol+U single point (14 atoms, 15 k-points, spin-polarised): 16 s on 4 vCPUs (AMD EPYC).", "HSE06 single point with band energies (14 atoms, 36 k-points, bands at 7 k-points, spin-polarised): 8.4 min on 16 vCPUs (AMD EPYC).", "r²SCAN single point with independent-particle optics, 2 runs (14 atoms, 192 k-points, spin-polarised): 69 s (1 k-point for the optics, 43 empty bands) and 15 min (76 empty bands) on 16 vCPUs (AMD EPYC).", "Together these used 7.9 vCPU-hours."]}}